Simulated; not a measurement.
{"subject": "a clean grain boundary", "material": "Cu (fcc)", "boundary": "Σ11 (110) twist boundary", "method": "Plane-wave PAW DFT in our DFT code, at 0 K, without vibrations or spin–orbit coupling. The cell is a periodic bicrystal of 228 atoms, with two equivalent boundaries about 13 Å apart. r²SCAN relaxed its atoms (to 0.01 eV/Å, from a shaken start in place of the program's test for saddles) and its third vector, with the other two held at r²SCAN's bulk lattice. The boundary's energy is the bicrystal's excess over the perfect crystal, on the same k-points in the plane. The work of separation is the energy to part one boundary into two faces in the same repeat, so it has no plastic work and no larger reconstruction. The faces are as the cut leaves them, and may keep part of the boundary. r²SCAN relaxed the faces on a coarser mesh, and their energy is on the bicrystal's. The values in PBEsol and RPBE are single points on r²SCAN's structures, scaled evenly to each method's own bulk volume. The bicrystal's mesh has 36 k-points, a Gaussian smearing of 0.15 eV is extrapolated to none, and the smooth cutoff's middle is 450 eV in r²SCAN, 450 eV in PBEsol and 450 eV in RPBE. The search for lower electronic states was on for these energies.", "search": "Potentials only proposed the structures. 2,847 trials, many with annealing, varied the grains' slide and the boundary's number of atoms, in one coincidence cell alone. Most ran on the learned potential NEP89, and the learned potential PET-MAD ranked the best. The first two searches, which were independent, ended on the same energy. r²SCAN relaxed 4 candidates, and this is the lowest that ended soundly, or the simplest within 0.003 J/m² plus 0.7% of it. The cut is the weakest that the potential found among 150 flat and wavy ones, with the two weakest compared in r²SCAN.", "lab_check": "This sort missed its lab check, of clean boundaries in metals. The median of three of our higher-energy boundaries stood for a polycrystal. The energies were measured hot, and ours are at 0 K. Works of separation are unchecked.", "our_tests": "These are of samples from all our crystals. Of 62 boundaries searched again, about three times as long and from other seeds, 4 fell by 3 to 5% in energy and no other by over 1%. In 30, grains 1.7 times as thick changed the energy by 1.3% on average (at most 6.5%), and the excess volume by 0.03 Å (10% of its mean). Relaxing 13 again, with no symmetry and the program's own tolerances and test for saddles, left 12 within 0.5%, while one grain of the other transformed. On six, VASP's r²SCAN was within 3% of our DFT code's in the work of separation, and in the energy within 4%, or 0.003 J/m² for a twin of 0.02.", "geometry": {"disorientation_deg": 50.5, "lower_grain's_directions": {"x": "[1-13]", "y": "[3-3-2]"}, "r²SCAN_lattice_constants_A": [3.576, 3.576, 3.576], "in_series": ["twist on (110), at 50.5° (the twist angle)"]}, "boundary_energy_J_m2": {"r²SCAN": 0.944, "PBEsol": 0.991, "RPBE": 0.763}, "work_of_separation_J_m2": {"r²SCAN": 2.87, "PBEsol": 3.01, "RPBE": 2.0}, "agreement": "The methods agree on the sign of the boundary's energy, and span 24% of r²SCAN's value. The methods agree on the sign of the work of separation, and span 35% of r²SCAN's value.", "r²SCAN_plain_faces": {"about": "r²SCAN relaxed the perfect crystal's slab, 14 Å thick or more and in its smallest repeat, at the flat cut on this plane that the potential found weakest. Where the grains' planes differ, it's the mean of their two slabs. The work to those faces is the work of that cleaving less the boundary's energy.", "work_of_cleaving_the_perfect_crystal_J_m2": 3.7, "work_of_separation_to_those_faces_J_m2": 2.75}, "r²SCAN_form": {"about": "A bond joins atoms within 3.05 Å. An atom is disturbed if its nearest shells, of twelve or more atoms, lie, as a root mean square, over a tenth of the shortest bond from their places in either grain. A hole's radius is the distance from its middle to the nearest nucleus. Counts are for one boundary.", "excess_volume_A3_per_A2": 0.31, "repeat_in_coincidence_cells": 1, "repeat's_area_A2": 99.4, "the_boundary's_plane_is": "no mirror or glide plane", "disturbed_atoms_per_nm2": 50.3, "net_bonds_missing_per_nm2": 16.1, "bonds_cut_in_separation_per_nm2": 56.3, "shortest_distances_A": {"bicrystal": {"Cu–Cu": 2.32}, "bulk": {"Cu–Cu": 2.53}}, "roomiest_hole's_radius_A": {"bicrystal": 1.92, "bulk": 1.79}}, "r²SCAN_sites": {"about": "The 12 most disturbed of the boundary's unlike sites, and then the bulk's.", "columns": ["element", "height_over_the_boundary_A", "in_each_repeat", "bonds", "shortest_bond_A", "mean_bond_A", "voronoi_volume_A3", "bader_charge_e"], "rows": [["Cu", 1.22, 4, 11, 2.38, 2.52, 11.5, -0.05], ["Cu", 0.0, 2, 10, 2.38, 2.48, 11.7, -0.06], ["Cu", 0.45, 4, 12, 2.44, 2.65, 13.3, 0.08], ["Cu", 2.43, 4, 11, 2.41, 2.48, 11.3, -0.05], ["Cu", 0.23, 4, 11, 2.41, 2.55, 12.3, -0.01], ["Cu", 2.37, 2, 11, 2.38, 2.51, 11.5, -0.02], ["Cu", 1.14, 4, 11, 2.32, 2.52, 11.6, -0.04], ["Cu", 2.19, 4, 12, 2.43, 2.6, 12.4, 0.03], ["Cu", 3.56, 2, 11, 2.47, 2.52, 12.0, 0.01], ["Cu", 0.79, 4, 13, 2.42, 2.66, 12.8, 0.05], ["Cu", 2.36, 4, 11, 2.39, 2.5, 11.5, -0.02], ["Cu", 1.02, 4, 12, 2.39, 2.55, 11.6, -0.01], ["Cu", "bulk", null, 12, 2.53, 2.53, 11.4, 0.0]]}, "r²SCAN_other_forms": [{"repeat_in_coincidence_cells": 1, "boundary_energy_J_m2": 0.953, "excess_volume_A3_per_A2": 0.3}, {"repeat_in_coincidence_cells": 1, "boundary_energy_J_m2": 0.956, "excess_volume_A3_per_A2": 0.24}], "r²SCAN_structure": {"about": "The relaxed bicrystal, in Cartesian Å. One boundary lies at z = 13.41, and the other at about 0.", "cell": [[11.859, 0.0, 0.0], [0.0, 8.386, 0.0], [0.0, -3.016, 26.825]], "atoms": ["Cu 1.35 5.90 0.00", "Cu 10.95 1.84 0.22", "Cu 9.54 3.87 0.23", "Cu 8.69 6.24 0.44", "Cu 11.81 7.85 0.45", "Cu 6.12 1.96 0.78", "Cu 2.52 3.73 0.79", "Cu 4.87 8.17 1.02", "Cu 3.77 5.91 1.02", "Cu 1.56 1.35 1.14", "Cu 7.07 4.36 1.14", "Cu 9.22 0.48 1.21", "Cu 11.26 5.24 1.22", "Cu 0.44 3.25 2.17", "Cu 2.64 7.79 2.18", "Cu 8.18 2.47 2.19", "Cu 5.99 6.29 2.19", "Cu 3.79 1.73 2.21", "Cu 4.84 3.97 2.21", "Cu 7.02 0.18 2.35", "Cu 1.61 5.52 2.36", "Cu 10.23 7.06 2.37", "Cu 11.32 0.94 2.43", "Cu 9.15 4.78 2.43", "Cu 2.68 3.60 3.45", "Cu 5.96 2.10 3.46", "Cu 4.84 -0.20 3.51", "Cu 3.80 5.90 3.51", "Cu 0.55 7.42 3.54", "Cu 10.24 2.87 3.56", "Cu 8.07 6.68 3.56", "Cu 1.64 1.33 3.56", "Cu 6.99 4.38 3.58", "Cu 9.15 0.59 3.63", "Cu 11.32 5.14 3.64", "Cu 3.80 1.71 4.76", "Cu 2.71 7.79 4.76", "Cu 4.84 3.98 4.76", "Cu 0.55 3.23 4.77", "Cu 5.93 6.29 4.79", "Cu 8.07 2.50 4.80", "Cu 1.64 5.51 4.83", "Cu 6.99 0.20 4.83", "Cu 10.23 7.06 4.86", "Cu 11.32 0.96 4.87", "Cu 9.15 4.78 4.88", "Cu 2.71 3.60 6.02", "Cu 4.86 -0.20 6.05", "Cu 5.93 2.10 6.05", "Cu 1.64 1.32 6.06", "Cu 3.79 5.89 6.06", "Cu 0.55 7.43 6.06", "Cu 10.23 2.87 6.08", "Cu 6.99 4.39 6.10", "Cu 8.07 6.69 6.11", "Cu 11.32 5.15 6.12", "Cu 9.14 0.59 6.12", "Cu 2.72 -0.59 7.29", "Cu 0.54 3.23 7.29", "Cu 3.79 1.70 7.31", "Cu 4.87 3.99 7.32", "Cu 1.63 5.51 7.33", "Cu 11.31 0.96 7.35", "Cu 8.06 2.50 7.35", "Cu 10.22 7.07 7.36", "Cu 7.00 0.20 7.36", "Cu 5.93 6.29 7.36", "Cu 9.15 4.79 7.39", "Cu 2.71 3.60 8.53", "Cu 0.54 -0.96 8.55", "Cu 1.63 1.32 8.55", "Cu 4.87 -0.20 8.58", "Cu 10.22 2.87 8.59", "Cu 3.78 5.89 8.61", "Cu 5.93 2.10 8.62", "Cu 11.31 5.15 8.64", "Cu 7.02 4.40 8.65", "Cu 9.15 0.59 8.65", "Cu 8.06 6.68 8.65", "Cu 0.54 3.24 9.77", "Cu 2.71 -0.59 9.78", "Cu 4.87 4.00 9.84", "Cu 10.22 7.06 9.85", "Cu 3.78 1.70 9.85", "Cu 1.62 5.52 9.86", "Cu 11.31 0.96 9.88", "Cu 8.06 2.49 9.90", "Cu 7.02 0.20 9.91", "Cu 5.90 6.28 9.95", "Cu 9.18 4.79 9.96", "Cu 2.71 3.60 10.98", "Cu 0.54 -0.94 10.99", "Cu 1.62 1.33 11.04", "Cu 10.25 2.86 11.06", "Cu 4.84 -0.18 11.06", "Cu 7.01 4.42 11.20", "Cu 8.06 6.66 11.20", "Cu 5.86 2.09 11.22", "Cu 3.68 5.92 11.23", "Cu 9.22 0.59 11.23", "Cu 11.42 5.14 11.24", "Cu 0.60 3.14 12.20", "Cu 2.64 -0.48 12.21", "Cu 4.79 4.02 12.27", "Cu 10.30 -1.35 12.27", "Cu 8.09 2.47 12.39", "Cu 6.99 0.22 12.39", "Cu 9.34 4.65 12.63", "Cu 5.74 6.42 12.63", "Cu 0.05 0.54 12.97", "Cu 3.17 2.14 12.97", "Cu 2.32 4.52 13.18", "Cu 0.91 6.55 13.19", "Cu 10.51 2.48 13.41", "Cu 4.58 0.20 13.42", "Cu 6.84 4.52 13.63", "Cu 8.25 6.55 13.65", "Cu 9.10 0.54 13.85", "Cu 5.98 2.15 13.86", "Cu 11.67 4.65 14.19", "Cu 3.41 6.42 14.20", "Cu 1.06 2.47 14.43", "Cu 2.16 0.21 14.44", "Cu 4.37 4.03 14.55", "Cu 10.72 -1.34 14.55", "Cu 8.57 3.17 14.62", "Cu 6.53 -0.46 14.63", "Cu 5.49 5.93 15.58", "Cu 3.29 2.09 15.59", "Cu 9.61 5.15 15.60", "Cu 11.79 0.59 15.60", "Cu 2.14 4.41 15.62", "Cu 1.08 -1.73 15.63", "Cu 10.77 2.87 15.76", "Cu 4.32 -0.18 15.77", "Cu 7.55 1.36 15.78", "Cu 6.47 3.63 15.84", "Cu 8.64 -0.92 15.84", "Cu 3.25 6.28 16.86", "Cu 11.83 4.79 16.87", "Cu 1.09 2.48 16.92", "Cu 2.13 0.19 16.93", "Cu 5.38 1.72 16.95", "Cu 7.55 5.55 16.97", "Cu 9.71 0.98 16.97", "Cu 4.29 4.01 16.98", "Cu 10.80 -1.32 16.99", "Cu 8.64 3.27 17.05", "Cu 6.47 -0.56 17.05", "Cu 2.13 4.39 18.17", "Cu 3.22 2.09 18.17", "Cu 1.09 -1.72 18.18", "Cu 5.38 5.92 18.19", "Cu 11.86 0.59 18.20", "Cu 9.71 5.18 18.21", "Cu 4.29 -0.19 18.24", "Cu 10.80 2.88 18.24", "Cu 7.56 1.36 18.27", "Cu 6.47 3.64 18.28", "Cu 8.64 -0.92 18.29", "Cu 3.22 -2.10 19.43", "Cu 1.07 2.48 19.46", "Cu 11.86 4.78 19.46", "Cu 4.29 4.01 19.47", "Cu 2.13 0.19 19.47", "Cu 5.38 1.73 19.47", "Cu 7.56 5.56 19.49", "Cu 10.80 -1.31 19.51", "Cu 9.72 0.99 19.52", "Cu 6.47 -0.55 19.53", "Cu 8.65 3.28 19.53", "Cu 3.21 2.09 20.70", "Cu 5.39 5.92 20.71", "Cu 2.14 4.38 20.72", "Cu 1.06 -1.71 20.73", "Cu 4.30 -0.19 20.75", "Cu 6.48 3.64 20.76", "Cu 9.72 5.18 20.76", "Cu 7.57 1.36 20.77", "Cu 0.00 0.59 20.77", "Cu 10.78 2.89 20.77", "Cu 8.64 -0.91 20.80", "Cu 3.22 -2.10 21.94", "Cu 5.39 1.73 21.96", "Cu 4.30 4.01 21.97", "Cu 1.06 2.49 21.99", "Cu 7.57 5.56 22.00", "Cu 2.15 0.19 22.03", "Cu 0.00 4.78 22.04", "Cu 6.48 -0.55 22.05", "Cu 10.77 -1.30 22.06", "Cu 8.64 3.28 22.06", "Cu 9.73 0.98 22.07", "Cu 5.39 -2.46 23.19", "Cu 3.22 2.10 23.19", "Cu 1.06 -1.70 23.25", "Cu 7.57 1.36 23.26", "Cu 2.15 4.39 23.26", "Cu 4.31 -0.18 23.27", "Cu 6.48 3.65 23.29", "Cu 9.73 5.17 23.31", "Cu 10.77 2.89 23.32", "Cu 0.03 0.58 23.37", "Cu 8.61 -0.91 23.38", "Cu 3.22 -2.10 24.39", "Cu 5.39 1.74 24.40", "Cu 4.30 4.01 24.45", "Cu 7.54 5.55 24.47", "Cu 1.09 2.50 24.48", "Cu 10.77 -1.28 24.61", "Cu 9.72 0.96 24.62", "Cu 0.06 4.78 24.63", "Cu 2.25 0.21 24.64", "Cu 8.57 3.28 24.65", "Cu 6.37 -0.56 24.65", "Cu 5.33 -2.56 25.61", "Cu 3.29 2.20 25.62", "Cu 1.14 -1.68 25.68", "Cu 7.49 1.34 25.69", "Cu 9.70 5.16 25.80", "Cu 10.79 2.90 25.81", "Cu 8.45 -1.05 26.04", "Cu 0.19 0.72 26.05", "Cu 5.88 3.22 26.38", "Cu 2.76 4.83 26.38", "Cu 3.61 -1.18 26.59", "Cu 5.02 0.85 26.60", "Cu 7.28 5.17 26.82"]}, "run_times": ["search for the boundary's low forms, on the learned potential NEP89 (in LAMMPS) and the learned potential PET-MAD, 2 runs: 2,346 to 2,474 s each on 16 vCPUs (AMD EPYC).", "r²SCAN relaxation of the bulk, in our DFT code (1 atoms): 13 s on 16 vCPUs (AMD EPYC).", "r²SCAN relaxation of one form of the boundary, with single points of it and of the perfect crystal, in our DFT code, 4 runs (228 to 243 atoms): 462 to 1,072 s each on 32 vCPUs (AMD EPYC, Intel Xeon).", "r²SCAN single points of the bicrystal and the perfect crystal, in our DFT code, in which at least one calculation stopped for want of memory: 1,416 s on 32 vCPUs (AMD EPYC).", "r²SCAN single points of the bicrystal and the perfect crystal, in our DFT code, 3 runs (121 to 243 atoms): 127 to 185 s each on one H100.", "search for the weakest cut, on the learned potential PET-MAD (228 atoms): 240 s on 16 vCPUs (AMD EPYC).", "r²SCAN relaxation and single point of the cleaved cell, in our DFT code, in which at least one calculation stopped for want of memory, 2 runs (228 atoms): 886 to 917 s each on 32 vCPUs (AMD EPYC).", "r²SCAN relaxation and single point of the cleaved cell, in our DFT code, 2 runs (228 atoms): 2,239 to 3,234 s each on 32 vCPUs (AMD EPYC, Intel Xeon).", "PBEsol relaxation of the bulk, in our DFT code (1 atoms): 12 s on 16 vCPUs (AMD EPYC).", "PBEsol single points of the bicrystal and the perfect crystal, in our DFT code (228 atoms): 54 s on one H100.", "PBEsol single point of the cleaved cell, in our DFT code (228 atoms): 55 s on one H100.", "RPBE relaxation of the bulk, in our DFT code (1 atoms): 13 s on 16 vCPUs (AMD EPYC).", "RPBE single points of the bicrystal and the perfect crystal, in our DFT code (228 atoms): 2,110 s on 32 vCPUs (AMD EPYC 9755).", "RPBE single point of the cleaved cell, in our DFT code, in which at least one calculation stopped for want of memory: 806 s on 32 vCPUs (AMD EPYC 9755).", "RPBE single point of the cleaved cell, in our DFT code (228 atoms): 60 s on one H100.", "search for the perfect crystal's weakest flat cut, on the learned potential PET-MAD (12 atoms): 14 s on 8 vCPUs (AMD EPYC).", "r²SCAN relaxation and single point of the cleaved cell, in our DFT code (12 atoms): 399 s on 8 vCPUs (Intel Xeon)."]}